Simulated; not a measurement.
{"formula": "Ca2Y3Sn4", "space_group": "P2_1/c", "property": "Mössbauer parameters", "of": {"nucleus": "119Sn"}, "method": {"name": "r²SCAN", "program": "dft", "known_error": "In our tests its isomer shifts missed 27 measured ones by 0.12 mm/s on average, and its splittings were typically a quarter off, and too large for tin(II)."}, "notes": ["The parameters are for atoms at rest. Velocities are for the γ ray of 23.87 keV. The splitting has the sign of eQVzz, for the excited level's tabulated quadrupole moment Q of −132 mb (Stone, IAEA, INDC(NDS)-0833, 2021). A site's number counts its element's sites in the structure's order.", "The hyperfine field rests on the calculated magnetic order, leaves out its orbital and dipolar parts, and isn't given as a value. At Sb in Pd₂MnSb it was 15% too large (Phys. Rev. C 13, OSTI 7362589).", "The isomer shift is against CaSnO₃ or SnO₂, from the density at the nucleus by a straight line that is fitted to the measured shifts of 27 sites. How well it ranks similar crystals hasn't been tested.", "Spin–orbit coupling is left out, which can move the gradients at and beside Sn. In our tests it moved some heavy elements' by next to nothing, and Bi's in Bi₂Se₃ by over half.", "The gradients are those of the magnetic state, whose order, uneven filling of the orbitals or slight distortion can give a site a gradient or an asymmetry that the structure's symmetry forbids."], "caution": "The crystal's structure or ground state is in some doubt; see the notes after the results.", "structure": {"cell": {"a": 8.292, "b": 8.428, "c": 7.941, "beta": 107.17}, "sites": [["Ca", "4e", 0.3082, 0.1834, 0.4324], ["Y", "2a", 0, 0, 0], ["Y", "4e", 0.2547, 0.6692, 0.2473], ["Sn", "4e", 0.0061, 0.1292, 0.633], ["Sn", "4e", 0.4145, 0.534, 0.6392]], "relaxed_in": "r²SCAN", "starting_structure": "a guess, made by putting other elements into another crystal's structure, and relaxing or resizing it with learned potentials"}, "values": {"sites": {"Sn1": {"isomer_shift_mm_per_s": 1.85, "quadrupole_splitting_mm_per_s": -1.55, "Vzz_1e21_V_per_m2": 17.4, "asymmetry": 0.67, "Vzz_axis": "towards a neighbouring Sn", "contact_hyperfine_field_T": null}, "Sn2": {"isomer_shift_mm_per_s": 1.88, "quadrupole_splitting_mm_per_s": -1.78, "Vzz_1e21_V_per_m2": 20.8, "asymmetry": 0.44, "Vzz_axis": "towards a neighbouring Sn", "contact_hyperfine_field_T": null}}, "mean_isomer_shift_mm_per_s": 1.86}, "ground_state": {"method": "r²SCAN", "program": "dft", "energy_above_hull_meV_per_atom": 0, "magnetic_order": "ferromagnetic", "kind_of_order_is_decided_in_this_method": false}, "notes_on_the_results": {"notes": ["At Sn1 the calculation gives a contact hyperfine field of −1.0 T, counted as positive along the crystal's net spin moment.", "At Sn2 the calculation gives a contact hyperfine field of −1.3 T, counted as positive along the crystal's net spin moment.", "By Löwdin's projections, Sn1's valence shell holds 1.38 s and 3.29 p electrons, of which the p orbital along the axis of Vzz holds 0.92 electrons, and the two across it 1.18 each on average; Sn2's valence shell holds 1.40 s and 3.32 p electrons, of which the p orbital along the axis of Vzz holds 0.90 electrons, and the two across it 1.21 each on average. These counts move charge from anions to cations, so they compare only between sites with like neighbours, and to about 0.03 electron. In our tests such counts followed large changes of a gradient, but not always those of about 10%. In a few test crystals an s electron was worth about +3.6 mm/s of shift, and a p electron −0.4.", "The remaining notes are on the crystal's structure and ground state.", "The magnetic order is undecided, since the lowest states are too close to rank with confidence. DFT often gives a metal weak moments that the real one lacks, so this one's may not be real."]}, "run_times": {"this_property": ["r²SCAN single point with electric field gradients, 2 runs (18 atoms, spin-polarised): 1.9 min (180 k-points) and 3.1 min (352 k-points) on 16 vCPUs (AMD EPYC).", "r²SCAN single point (18 atoms, 180 k-points, spin-polarised): 2.3 min on 16 vCPUs (AMD EPYC).", "Together these used 1.9 vCPU-hours."]}}